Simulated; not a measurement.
{"material": "amorphous Y₀.₆Al₀.₄O₁.₅ on monolayer MoS₂", "family": "amorphous insulators on monolayer channels", "design": {"channel": "MoS2", "host": "Y", "guest": "Al", "share": 0.4, "nitrogen": 0}, "what": "one periodic stack of amorphous Y₀.₆Al₀.₄O₁.₅ and monolayer MoS₂, with two interfaces", "formula": "Al19Mo12Y29H8O76S24", "method": "A stack is periodic, with one perfect trigonal prismatic sheet of 12 formula units between the two faces of a film of the insulator. The film was melted and quenched alone by the learned potential PET-MAD, with every mass set to 25 u, and four hydrogens on each face, which extra anions balance (two H₂O in an oxide). Restraints kept it within 21 Å, the anions apart, and each hydrogen on an anion near its face. That potential, with D3's dispersion, laid the sheet on the film and set the stack's height. Then r²SCAN+rVV10 relaxed its atoms for up to about eight steps at Γ, and r²SCAN at one other k-point lined up the sheet and the film's middle by the potentials at their atoms. The insulator's edges are medians over 6 cells of the glass alone, which PET-MAD quenched and r²SCAN relaxed. They are from PBE0 with 1/ε∞ of exact exchange, in one snapshot of PET-MAD's zero-point and 300 K vibrations. The sheet is cut from the 2H crystal, as r²SCAN+rVV10 relaxes that. Its edges are the free sheet's in HSE06, each moved as spin–orbit coupling moves r²SCAN's. The code is our DFT code, but for the crystal, the spin–orbit shifts and the glass's ε∞, which are VASP's.", "check_against_measurements": {"summary": "This method failed its check, against 20 barriers for holes by photoemission on MoS₂ and WS₂ of one or more layers. A change of insulator was 1.31 eV off (root mean square), where 0.5 was allowed and predicting no change gives 1.28. The values were 1.0 eV off, and the worst, one each of TiO₂ and ZnO, 2.5 eV. Three changes of channel on silica were 0.95 eV off, against 0.57. Six conduction edges by internal photoemission were from 0.4 eV too low to 1.4 eV too high. These figures are from before hydrogen was tethered to the anions in the melt. The channel's gap, which the barrier for electrons subtracts, is unchecked, as are the density, the permittivity and the bonds.", "properties": {}}, "caveats": ["The barriers rest on the dipoles of the film's faces, which the potential and the assumed amount of hydrogen set, and the standard errors leave that out. The potential feels no long-range field, and nothing keeps a film unpolarised. So a stack's barriers are for the film's middle, between faces whose own can differ by 2 eV. An insulator that is grown on a sheet may meet it quite differently, and its screening of the sheet's gap isn't included.", "A stack has a gap if r²SCAN gives it over 0.3 eV at its one k-point. The others are averaged in, and the mean is unsound if they are the majority.", "By our own rule, a cell is partly crystallised if its cations' strongest Bragg peak is over half a perfect crystal's. Glassy ones have 0.15 to 0.4 of it, and some lie between.", "The hybrid's gaps of these glasses can miss those of real films by about 2 eV either way. Silica's is 9.9 eV against a measured 8.9 (Afanas'ev and Stesmans, 2000).", "The quick quench leaves defects in some films, such as molecules of water, or silicon with under four anions."], "this_stack": {"electron_barrier_ev": 3.848, "hole_barrier_ev": 0.269, "r2scan_gap_at_one_k_point_ev": 0.981}, "mean_of_all_stacks": {"electron_barrier_ev": 3.215, "hole_barrier_ev": 0.903, "percent_with_a_gap": 100.0}, "partly_crystallised": false, "strongest_bragg_peak_of_the_cations": 0.255, "closest_pair_across_without_hydrogen": {"atoms": "S–O", "angstrom": 2.97}, "hydrogens_on_no_anion": 0, "oxygens_with_two_or_more_hydrogens": 0, "quench_ps": 15.0, "structure_from_learned_potential": {"lattice_angstrom": [[11.0, 0.0, 0.0], [-5.5, 9.526, 0.0], [0.0, 0.0, 27.682]], "sites_fractional": [["Mo", 0.165, 0.6561, 0.057], ["S", 0.8327, 0.323, 0.0003], ["S", 0.8308, 0.3229, 0.1124], ["Mo", 0.3329, 0.9889, 0.0564], ["S", 0.9985, 0.656, 0.0003], ["S", 0.9972, 0.657, 0.1125], ["Mo", 0.1647, 0.157, 0.0563], ["S", 0.8301, 0.8219, 0.9995], ["S", 0.83, 0.8214, 0.1112], ["Mo", 0.3325, 0.4892, 0.0574], ["S", 0.9985, 0.1568, 0.0002], ["S", 0.9977, 0.1551, 0.1127], ["Mo", 0.498, 0.8221, 0.0567], ["S", 0.1663, 0.4884, 0.0019], ["S", 0.1649, 0.4895, 0.1133], ["Mo", 0.4982, 0.3223, 0.0563], ["S", 0.1649, 0.9894, 0.0002], ["S", 0.1628, 0.9877, 0.1109], ["Mo", 0.6633, 0.6551, 0.0559], ["S", 0.3316, 0.3234, 0.0005], ["S", 0.3317, 0.3214, 0.1132], ["Mo", 0.8308, 0.989, 0.0559], ["S", 0.4965, 0.6553, 0.0006], ["S", 0.4991, 0.6567, 0.1128], ["Mo", 0.665, 0.1557, 0.0561], ["S", 0.3315, 0.8217, 0.0004], ["S", 0.3323, 0.8231, 0.1129], ["Mo", 0.8313, 0.4897, 0.0563], ["S", 0.4985, 0.1556, 0.0001], ["S", 0.5, 0.1569, 0.1121], ["Mo", 0.9957, 0.8208, 0.0555], ["S", 0.6646, 0.4889, 0.9999], ["S", 0.6643, 0.4896, 0.1123], ["Mo", 0.9983, 0.3224, 0.057], ["S", 0.6637, 0.9885, 0.0002], ["S", 0.665, 0.9898, 0.1124], ["Y", 0.0433, 0.4736, 0.3596], ["Y", 0.2405, 0.4775, 0.644], ["Y", 0.1685, 0.2939, 0.7816], ["Y", 0.0345, 0.6955, 0.673], ["O", 0.1734, 0.8283, 0.503], ["O", 0.0388, 0.4477, 0.605], ["O", 0.9882, 0.5309, 0.7295], ["O", 0.1888, 0.2692, 0.401], ["Al", 0.4778, 0.3342, 0.5253], ["Al", 0.5867, 0.8618, 0.7265], ["Al", 0.0475, 0.48, 0.8613], ["Y", 0.5782, 0.484, 0.6319], ["O", 0.2844, 0.8473, 0.782], ["Al", 0.346, 0.8462, 0.6547], ["O", 0.7324, 0.0526, 0.2601], ["O", 0.0879, 0.8512, 0.2762], ["O", 0.4853, 0.2977, 0.3968], ["Y", 0.2338, 0.6335, 0.7575], ["Y", 0.9644, 0.2183, 0.5798], ["O", 0.5894, 0.2641, 0.5175], ["O", 0.6042, 0.2732, 0.294], ["O", 0.8693, 0.4963, 0.5198], ["O", 0.4373, 0.5039, 0.6848], ["Y", 0.1744, 0.425, 0.4626], ["O", 0.7312, 0.9917, 0.3579], ["O", 0.1541, 0.473, 0.8167], ["Y", 0.7941, 0.9182, 0.4958], ["O", 0.4322, 0.2888, 0.587], ["O", 0.5203, 0.8961, 0.6725], ["O", 0.6193, 0.8053, 0.5483], ["Y", 0.8114, 0.2891, 0.4803], ["O", 0.2292, 0.175, 0.7202], ["O", 0.1292, 0.2339, 0.633], ["O", 0.5939, 0.0054, 0.7581], ["O", 0.4675, 0.6976, 0.7539], ["Y", 0.7823, 0.8883, 0.2963], ["O", 0.1674, 0.9751, 0.5785], ["Y", 0.8576, 0.762, 0.4013], ["O", 0.5527, 0.7618, 0.2749], ["O", 0.4274, 0.5217, 0.4064], ["O", 0.8691, 0.8968, 0.2222], ["O", 0.674, 0.7659, 0.4402], ["O", 0.8314, 0.4162, 0.3461], ["O", 0.9725, 0.9673, 0.4445], ["Al", 0.1169, 0.9193, 0.334], ["O", 0.9683, 0.2495, 0.3285], ["Y", 0.9427, 0.0926, 0.6885], ["O", 0.9394, 0.1978, 0.7663], ["O", 0.336, 0.2913, 0.4843], ["Y", 0.268, 0.1358, 0.635], ["O", 0.2981, 0.0636, 0.3366], ["Y", 0.6122, 0.958, 0.5961], ["Al", 0.3657, 0.3404, 0.4207], ["O", 0.7693, 0.3151, 0.7635], ["O", 0.4608, 0.8139, 0.4164], ["O", 0.5492, 0.1182, 0.6217], ["Y", 0.098, 0.9647, 0.2173], ["O", 0.552, 0.0685, 0.8444], ["Al", 0.491, 0.6794, 0.4401], ["O", 0.7449, 0.1659, 0.5565], ["O", 0.9856, 0.9741, 0.3422], ["O", 0.0778, 0.7915, 0.3803], ["O", 0.8235, 0.0024, 0.6209], ["O", 0.1851, 0.1628, 0.2516], ["O", 0.7559, 0.8865, 0.72], ["O", 0.7964, 0.6772, 0.6533], ["Y", 0.7367, 0.1915, 0.3197], ["Y", 0.7538, 0.1588, 0.8151], ["Al", 0.1899, 0.8266, 0.565], ["O", 0.1366, 0.4061, 0.7196], ["O", 0.1286, 0.0791, 0.8096], ["Y", 0.1709, 0.9611, 0.7489], ["O", 0.5221, 0.308, 0.6885], ["Al", 0.776, 0.5838, 0.5004], ["Y", 0.1746, 0.2779, 0.3133], ["O", 0.961, 0.3214, 0.4209], ["Al", 0.9264, 0.5045, 0.58], ["O", 0.3352, 0.0463, 0.2084], ["O", 0.4218, 0.1231, 0.761], ["O", 0.4232, 0.3911, 0.3069], ["Y", 0.9436, 0.1198, 0.3968], ["O", 0.4224, 0.5463, 0.5946], ["O", 0.126, 0.5953, 0.9078], ["Al", 0.4094, 0.2665, 0.7381], ["O", 0.3064, 0.031, 0.4364], ["Al", 0.4151, 0.1168, 0.3877], ["O", 0.4143, 0.3991, 0.7761], ["Al", 0.9441, 0.3457, 0.7285], ["O", 0.9415, 0.5582, 0.8416], ["Al", 0.6147, 0.9759, 0.405], ["Al", 0.6425, 0.2469, 0.577], ["O", 0.2369, 0.6757, 0.6779], ["Y", 0.398, 0.1938, 0.2703], ["Al", 0.5051, 0.5592, 0.7423], ["Al", 0.4493, 0.9995, 0.7938], ["O", 0.9877, 0.0505, 0.54], ["O", 0.9599, 0.7543, 0.7442], ["O", 0.7511, 0.4119, 0.6071], ["Y", 0.4503, 0.5907, 0.3268], ["O", 0.0301, 0.6934, 0.5945], ["O", 0.8537, 0.7557, 0.525], ["O", 0.2285, 0.4967, 0.317], ["O", 0.0098, 0.3267, 0.5127], ["O", 0.3422, 0.8383, 0.5915], ["O", 0.2493, 0.9238, 0.6768], ["O", 0.7726, 0.5627, 0.4369], ["O", 0.5956, 0.5226, 0.5271], ["Y", 0.9248, 0.8682, 0.5943], ["O", 0.6864, 0.6171, 0.7461], ["O", 0.7416, 0.0614, 0.4519], ["O", 0.7057, 0.6736, 0.3374], ["O", 0.0011, 0.9263, 0.6774], ["Al", 0.8237, 0.7713, 0.7091], ["Y", 0.8243, 0.5377, 0.7729], ["Y", 0.6548, 0.4451, 0.348], ["O", 0.5606, 0.0908, 0.3807], ["O", 0.3917, 0.604, 0.493], ["Al", 0.5036, 0.6238, 0.541], ["Y", 0.6217, 0.173, 0.6959], ["O", 0.8428, 0.2306, 0.6808], ["O", 0.1762, 0.5864, 0.4212], ["O", 0.9149, 0.301, 0.8747], ["Y", 0.1554, 0.0291, 0.4923], ["Y", 0.2387, 0.8019, 0.4327], ["H", 0.7643, 0.0794, 0.2276], ["H", 0.5291, 0.8233, 0.258], ["H", 0.3799, 0.0006, 0.1932], ["H", 0.8063, 0.879, 0.1957], ["H", 0.9682, 0.6327, 0.8649], ["H", 0.2144, 0.6191, 0.9219], ["H", 0.1037, 0.0444, 0.842], ["H", 0.884, 0.2878, 0.908]]}, "structure_after_r2scan": {"lattice_angstrom": [[11.0, 0.0, 0.0], [-5.5, 9.526, 0.0], [0.0, 0.0, 27.682]], "sites_fractional": [["Mo", 0.1601, 0.5835, 0.0595], ["S", 0.8278, 0.251, 0.0029], ["S", 0.8272, 0.2498, 0.1157], ["Mo", 0.3282, 0.917, 0.0596], ["S", 0.9927, 0.5826, 0.0032], ["S", 0.9933, 0.5833, 0.116], ["Mo", 0.161, 0.084, 0.0593], ["S", 0.8264, 0.7495, 0.0027], ["S", 0.8264, 0.7491, 0.1157], ["Mo", 0.3268, 0.4166, 0.0594], ["S", 0.9942, 0.0838, 0.0029], ["S", 0.9943, 0.0841, 0.1156], ["Mo", 0.494, 0.7501, 0.0597], ["S", 0.1607, 0.4173, 0.003], ["S", 0.1605, 0.4171, 0.116], ["Mo", 0.4936, 0.2495, 0.0595], ["S", 0.1607, 0.9164, 0.0031], ["S", 0.159, 0.9152, 0.1153], ["Mo", 0.6599, 0.5829, 0.0594], ["S", 0.3274, 0.2502, 0.0029], ["S", 0.3274, 0.2506, 0.1159], ["Mo", 0.8273, 0.9165, 0.0593], ["S", 0.4933, 0.5834, 0.0031], ["S", 0.4935, 0.583, 0.116], ["Mo", 0.6608, 0.0833, 0.059], ["S", 0.3276, 0.7502, 0.0034], ["S", 0.3273, 0.75, 0.1161], ["Mo", 0.8268, 0.4168, 0.0597], ["S", 0.4938, 0.0832, 0.0028], ["S", 0.4956, 0.0837, 0.1156], ["Mo", 0.9924, 0.7489, 0.0592], ["S", 0.6602, 0.4164, 0.0031], ["S", 0.6598, 0.4164, 0.116], ["Mo", 0.9946, 0.2509, 0.0594], ["S", 0.6605, 0.9161, 0.0029], ["S", 0.6611, 0.9172, 0.1159], ["Y", 0.0406, 0.4945, 0.3596], ["Y", 0.2423, 0.4948, 0.643], ["Y", 0.1738, 0.3117, 0.7793], ["Y", 0.0361, 0.7112, 0.6715], ["O", 0.1749, 0.8493, 0.5017], ["O", 0.0383, 0.4672, 0.6039], ["O", 0.9897, 0.5474, 0.7279], ["O", 0.1879, 0.292, 0.4008], ["Al", 0.4774, 0.3521, 0.5253], ["Al", 0.5879, 0.8781, 0.7253], ["Al", 0.0553, 0.4963, 0.8605], ["Y", 0.5809, 0.5025, 0.6323], ["O", 0.2864, 0.8642, 0.7813], ["Al", 0.3466, 0.8627, 0.6535], ["O", 0.7313, 0.0754, 0.2585], ["O", 0.0902, 0.881, 0.2747], ["O", 0.4828, 0.3187, 0.3958], ["Y", 0.2361, 0.6504, 0.756], ["Y", 0.9632, 0.2358, 0.5798], ["O", 0.5874, 0.2801, 0.5173], ["O", 0.6008, 0.2936, 0.2943], ["O", 0.8681, 0.5146, 0.5181], ["O", 0.4382, 0.5207, 0.6848], ["Y", 0.1715, 0.4463, 0.4623], ["O", 0.7296, 0.0123, 0.3568], ["O", 0.1621, 0.4903, 0.8161], ["Y", 0.7944, 0.9399, 0.4955], ["O", 0.4331, 0.3065, 0.5873], ["O", 0.52, 0.9105, 0.6715], ["O", 0.6213, 0.8229, 0.548], ["Y", 0.8086, 0.3045, 0.4803], ["O", 0.2382, 0.195, 0.7186], ["O", 0.1287, 0.2514, 0.6328], ["O", 0.5969, 0.0232, 0.7565], ["O", 0.4697, 0.7152, 0.7536], ["Y", 0.7824, 0.9101, 0.2964], ["O", 0.1662, 0.9927, 0.5774], ["Y", 0.8585, 0.7857, 0.4013], ["O", 0.5531, 0.7845, 0.2735], ["O", 0.4291, 0.5425, 0.4054], ["O", 0.8656, 0.9159, 0.2201], ["O", 0.6738, 0.788, 0.4396], ["O", 0.8299, 0.4378, 0.3444], ["O", 0.9718, 0.9902, 0.4437], ["Al", 0.1168, 0.9449, 0.3335], ["O", 0.9662, 0.2716, 0.3281], ["Y", 0.9416, 0.1084, 0.6875], ["O", 0.9433, 0.2145, 0.7652], ["O", 0.3356, 0.3106, 0.4843], ["Y", 0.2642, 0.1511, 0.634], ["O", 0.297, 0.0897, 0.3352], ["Y", 0.6114, 0.9746, 0.5954], ["Al", 0.3647, 0.3615, 0.421], ["O", 0.7771, 0.3338, 0.7647], ["O", 0.4593, 0.8319, 0.4145], ["O", 0.5493, 0.1363, 0.6221], ["Y", 0.0963, 0.9936, 0.2169], ["O", 0.5555, 0.0792, 0.8438], ["Al", 0.4912, 0.6995, 0.4394], ["O", 0.7427, 0.1818, 0.5559], ["O", 0.986, 0.999, 0.3411], ["O", 0.0776, 0.8151, 0.3786], ["O", 0.8225, 0.0193, 0.6202], ["O", 0.1834, 0.1914, 0.2499], ["O", 0.7573, 0.9031, 0.7192], ["O", 0.7979, 0.6953, 0.6522], ["Y", 0.7347, 0.2138, 0.3194], ["Y", 0.7573, 0.1717, 0.8136], ["Al", 0.1897, 0.8453, 0.5637], ["O", 0.1391, 0.4247, 0.7191], ["O", 0.1247, 0.0939, 0.807], ["Y", 0.1751, 0.9796, 0.7472], ["O", 0.5409, 0.3376, 0.6914], ["Al", 0.7754, 0.6027, 0.4986], ["Y", 0.1734, 0.3019, 0.3138], ["O", 0.9585, 0.3427, 0.4205], ["Al", 0.926, 0.5234, 0.5783], ["O", 0.3336, 0.0761, 0.2052], ["O", 0.4257, 0.1403, 0.7606], ["O", 0.4229, 0.4168, 0.3062], ["Y", 0.9418, 0.1419, 0.3966], ["O", 0.4248, 0.5645, 0.594], ["O", 0.1384, 0.587, 0.9122], ["Al", 0.4174, 0.2867, 0.7379], ["O", 0.3027, 0.0515, 0.4345], ["Al", 0.4134, 0.1385, 0.3866], ["O", 0.4182, 0.4176, 0.7759], ["Al", 0.9469, 0.3632, 0.7281], ["O", 0.9643, 0.5873, 0.839], ["Al", 0.6126, 0.9952, 0.4039], ["Al", 0.6407, 0.2635, 0.5769], ["O", 0.2383, 0.6922, 0.6768], ["Y", 0.3984, 0.2235, 0.2702], ["Al", 0.509, 0.5774, 0.742], ["Al", 0.4524, 0.0157, 0.7929], ["O", 0.9868, 0.068, 0.54], ["O", 0.964, 0.7716, 0.7426], ["O", 0.7516, 0.4295, 0.6057], ["Y", 0.4496, 0.6159, 0.3267], ["O", 0.0288, 0.7122, 0.5928], ["O", 0.8551, 0.7756, 0.5223], ["O", 0.2283, 0.52, 0.3177], ["O", 0.0072, 0.3413, 0.5121], ["O", 0.3417, 0.8569, 0.5903], ["O", 0.2484, 0.9385, 0.6756], ["O", 0.7692, 0.5826, 0.4348], ["O", 0.5959, 0.5405, 0.5259], ["Y", 0.9229, 0.8847, 0.5932], ["O", 0.691, 0.6366, 0.7457], ["O", 0.7393, 0.0804, 0.4506], ["O", 0.7077, 0.699, 0.3368], ["O", 0.0026, 0.9451, 0.6765], ["Al", 0.8274, 0.7898, 0.7081], ["Y", 0.828, 0.5555, 0.7718], ["Y", 0.6561, 0.4702, 0.3492], ["O", 0.5575, 0.1099, 0.38], ["O", 0.3926, 0.6236, 0.4923], ["Al", 0.5048, 0.6417, 0.5403], ["Y", 0.6257, 0.1924, 0.6954], ["O", 0.8459, 0.2498, 0.6801], ["O", 0.1726, 0.608, 0.4212], ["O", 0.9142, 0.3215, 0.8728], ["Y", 0.1536, 0.0482, 0.4918], ["Y", 0.2393, 0.824, 0.4312], ["H", 0.7784, 0.1126, 0.2283], ["H", 0.537, 0.8528, 0.2575], ["H", 0.3706, 0.0135, 0.2028], ["H", 0.7965, 0.909, 0.1973], ["H", 0.0063, 0.6761, 0.8557], ["H", 0.239, 0.6377, 0.9125], ["H", 0.0838, 0.0536, 0.8377], ["H", 0.883, 0.3062, 0.9059]]}, "definitions": "The barrier for holes is the channel's valence edge less the insulator's, and that for electrons is the insulator's conduction edge less the channel's. By our own rule, the glass's valence edge passes over one filled level for every 20 anions, which in oxides usually puts it 0.2 to 0.7 eV under the highest, and with nitrogen can put it further. Its conduction edge passes over up to as many empty levels that are spread over fewer than ten atoms.", "run_times": ["r²SCAN and HSE06 on the channel in our DFT code, 2 runs (3 to 12 atoms): 8 to 30 s each on 16 vCPUs (AMD EPYC, Intel Xeon).", "melt, quench and vibrations of the glass with PET-MAD, 6 runs (105 atoms): 1,989 to 2,184 s each on 4 vCPUs (AMD EPYC).", "r²SCAN relaxation of the glass in our DFT code, 6 runs (105 atoms): 94 to 702 s each on 16 vCPUs (AMD EPYC, Intel Xeon).", "levels of the glass in our DFT code, once with HSE06 and twice with dielectric-dependent PBE0, 6 runs (105 atoms): 182 to 399 s each on 16 vCPUs (AMD EPYC, Intel Xeon).", "melt and quench of the film with PET-MAD, 16 runs (132 atoms): 897 to 2,936 s each on 4 vCPUs (AMD EPYC, Intel Xeon).", "relaxation of the sheet on the film with PET-MAD and D3, 16 runs (168 atoms): 402 to 1,343 s each on 4 vCPUs (AMD EPYC).", "r²SCAN+rVV10 relaxation of the stack in our DFT code, 16 runs (168 atoms): 68 to 180 s each on 16 vCPUs (AMD EPYC, Intel Xeon)."]}